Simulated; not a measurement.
{"material": "amorphous Zr₂Al₂O₇", "defect": "W in place of Zr", "method": "These results are calculated by density functional theory, in the hybrid HSE06 unless a key names another functional. The film is modelled by 6 periodic cells, with no surface, which were chosen from 8 for a low energy and a wide gap. First the learned potential PET-MAD-S 1.6 quenched them from the melt at about 60 K/ps, with springs to keep hot anions from pairing. r²SCAN then aged each by keeping whichever of over 100 local disturbances lowered it, and r²SCAN+rVV10 relaxed it to zero stress. Plain r²SCAN then relaxed its atoms once more. Each site is a random Zr atom of a cell. The film only relaxes about the defect, and isn't melted or annealed with it, so an impurity that was there during growth may be bonded otherwise. Our plane-wave PAW DFT code relaxed each charge at fixed volume and spin, first in r²SCAN (500 eV) from distorted starts and from the neighbouring charges' structures, and then in HSE06 (450 eV) from the best of those, at Γ. Spin–orbit coupling and zero-point motion are left out. Charged cells have Kumagai and Oba's correction, and vertical levels that of Gake et al., both in our own code, with the film's dielectric constants from perturbation theory in r²SCAN, at Γ in one to three of its cells.", "known_error": "In our tests, mostly on vacancies, H and main-group guests in oxides and nitrides, a site's thermodynamic level in HSE06 moved by 0.05 eV in VASP at the same structures (root mean square), by 0.2 in a cell four times as large, and by 0.2 with 60% more starts, which moved a mean of six sites by 0.1. Most hardly moved, and a few by 1 eV or more. Those starts moved HSE06's vertical levels by 0.4 eV, and formation energies in both HSE06 and r²SCAN by 0.2, apart from two sites in Si₃N₄. Where we compared them, HSE06's gaps of such cells lay from about 1.5 eV under measured ones (SiO₂ and AlN) to about 1 over (Nb₂O₅), so whether a level near an edge is in a real film's gap isn't settled.", "check_against_measurements": "In HSE06, eleven vertical levels in amorphous oxides were 0.9 eV from measured absorption, photoemission and detrapping energies (root mean square), which misses our bar of 0.6, though an absorption also has the attraction that these leave out. The error in a change was 1.2 eV, against 2.1 for predicting none. HSE06's thermodynamic levels in two silicate glasses failed against redox potentials in melts: under 80% of pairs were in order, and changes were worse than predicting none. A melt compensates each charge and these cells don't, and the errors follow the defect's charge, by about 1 eV for each unit.", "definitions": "A level is the Fermi level at which two relaxed charges are equal in energy, whatever barrier lies between them. A vertical level keeps the atoms of its first charge, and has no attraction between electron and hole. Each method's edges are its own highest filled and lowest empty levels of the same cell with nothing added. They can be tail states, and they and the film's own traps can lie on the miscoordinated atoms that a fast quench leaves. U is the level at which a charge gains an electron less that at which it loses one. It is given only at sites where every carrier is on or beside the defect, and the spin on the W changes in both steps with no bond between anions made or broken, so its mean needn't be the difference of the mean levels. A carrier counts as spread if under about half of it lies in a sphere of 15 atoms' volume. So small a cell can't hold a shallow, hydrogen-like state. A state with no unpaired electron is spin-restricted. Each method has its own state of each charge, which is the lowest that it found, except that one with a spread carrier has to be 0.7 eV lower to count, and one with a carrier trapped elsewhere 0.5 eV. Charges that weren't tried can be lower, as the film itself can trap further carriers. A bond is any contact within 0.45 Å of the covalent radii's sum that no third atom bridges at over 80°. Formation energies have the Fermi level at the method's own valence edge, and exchange atoms with bcc W and ω-Zr. They leave out what the glass itself gained, where undoing the defect shows a gain. If the W held all the change, its formal valence would be the charge plus 4. An atom's spin or share is that in its Voronoi cell.", "charges_tried": ["+2", "+1", "0", "−1"], "site": "4 of 6", "place_angstrom": [7.35, 2.85, 0.66], "bonds_of_the_Zr_that_was_there_in_r2scan": "O at 1.90, O at 2.02, O at 2.14, O at 2.16, O at 2.22, O at 2.23 Å", "the_host_cells_atoms_by_number_of_bonds_in_r2scan": {"Al": {"4": 10, "5": 8, "6": 2}, "O": {"2": 2, "3": 54, "4": 13, "5": 1}, "Zr": {"5": 1, "6": 8, "7": 10, "8": 1}}, "structure_before_relaxing_made_from_the_r2scan_host": {"lattice_angstrom": [[10.825, 0.363, -0.146], [0.36, 10.8, 0.11], [-0.147, 0.114, 10.931]], "positions_angstrom": {"Al1": [8.62, 1.6, 8.9], "Al2": [7.58, 10.21, 0.3], "Al3": [9.9, 3.07, 6.56], "Al4": [7.28, 7.01, 9.49], "Al5": [2.55, 7.29, 1.94], "Al6": [4.23, 2.61, 1.33], "Al7": [7.4, 5.77, 1.21], "Al8": [0.47, 0.32, 7.69], "Al9": [0.63, 0.97, 4.49], "Al10": [3.41, 1.1, 4.15], "Al11": [5.43, 6.5, 3.53], "Al12": [4.3, 4.5, 7.26], "Al13": [2.96, 9.18, 3.81], "Al14": [6.0, 3.12, 3.83], "Al15": [-0.04, 1.85, 0.77], "Al16": [7.26, 8.46, 2.86], "Al17": [5.66, 9.37, 5.38], "Al18": [8.4, 4.58, 8.65], "Al19": [2.14, 2.72, 6.81], "Al20": [8.94, 8.15, 7.1], "O21": [10.21, 2.54, 4.97], "O22": [6.53, 9.32, 1.5], "O23": [3.67, 8.76, 9.24], "O24": [0.43, 10.71, 1.55], "O25": [4.21, 10.71, 0.08], "O26": [4.81, 0.51, 8.17], "O27": [4.79, 2.16, 4.75], "O28": [2.15, 1.82, 5.27], "O29": [8.53, 4.0, 7.0], "O30": [3.69, 6.69, 3.3], "O31": [4.61, 6.11, 6.29], "O32": [0.76, 6.1, 5.64], "O33": [2.18, 10.78, 3.63], "O34": [6.29, 4.76, 0.22], "O35": [-0.23, 4.74, 3.29], "O36": [3.4, 4.2, 1.33], "O37": [8.05, 9.9, 3.7], "O38": [4.32, 10.17, 4.61], "O39": [8.63, 4.89, 4.64], "O40": [10.26, 11.22, 3.91], "O41": [4.17, 5.38, 8.77], "O42": [3.5, 7.03, 0.4], "O43": [6.34, 9.62, 10.0], "O44": [1.32, 6.0, 1.52], "O45": [7.97, 8.26, 8.53], "O46": [9.11, 2.29, 1.45], "O47": [7.23, 1.41, 7.67], "O48": [8.36, 7.0, 5.92], "O49": [5.66, 8.69, 7.03], "O50": [9.15, 9.68, 1.04], "O51": [2.59, 8.17, 5.22], "O52": [3.8, 2.76, 7.63], "O53": [1.46, 5.86, 9.66], "O54": [1.82, 1.6, 0.18], "O55": [6.36, 6.85, 2.08], "O56": [3.65, 8.99, 2.11], "O57": [10.57, 7.65, 7.48], "O58": [10.7, 8.15, 10.39], "O59": [1.82, 1.35, 8.07], "O60": [0.53, 3.49, 7.22], "O61": [8.59, 10.71, 9.57], "O62": [8.31, 6.47, 10.85], "O63": [1.35, 8.34, 2.83], "O64": [5.57, 7.18, 9.95], "O65": [4.28, 2.88, 10.47], "O66": [8.04, 4.44, 2.07], "O67": [5.87, 3.84, 6.74], "O68": [10.41, 8.63, 4.76], "O69": [6.79, 1.08, 0.3], "O70": [8.05, 3.19, 9.64], "O71": [8.78, 9.86, 6.69], "O72": [3.44, 1.49, 2.39], "O73": [2.33, 7.25, 7.62], "O74": [7.53, 2.31, 4.31], "O75": [1.0, 10.54, 6.13], "O76": [5.95, 4.93, 4.22], "O77": [0.12, 3.72, 0.63], "O78": [2.59, 4.58, 6.71], "O79": [10.08, 1.5, 10.01], "O80": [9.78, 1.59, 7.48], "O81": [2.48, 4.45, 4.0], "O82": [8.9, 7.62, 2.83], "O83": [6.11, 8.03, 4.27], "O84": [0.55, 2.24, 2.78], "O85": [1.88, 9.37, 0.04], "O86": [9.94, 5.39, 8.88], "O87": [7.17, 5.76, 8.25], "O88": [0.75, 9.53, 8.53], "O89": [5.77, 2.88, 2.13], "O90": [6.55, 10.82, 5.9], "Zr91": [4.49, 7.41, 8.03], "Zr92": [0.79, 5.48, 7.75], "Zr93": [1.76, 7.99, 9.61], "Zr94": [8.18, 0.37, 4.97], "Zr95": [2.52, 10.81, 1.46], "Zr96": [4.41, 5.19, -0.19], "Zr97": [9.41, 3.4, 3.21], "Zr98": [10.46, 10.26, 10.58], "Zr99": [5.48, 1.82, 6.74], "Zr100": [9.79, 6.57, 4.32], "Zr101": [1.53, 4.06, 2.33], "Zr102": [7.21, 5.27, 6.0], "Zr103": [2.76, 5.99, 5.14], "Zr104": [10.26, 9.55, 2.82], "Zr105": [10.56, 6.12, 10.76], "Zr106": [4.77, 8.91, 11.19], "Zr107": [3.39, 1.39, 9.45], "Zr108": [0.95, 8.51, 6.37], "Zr109": [7.04, 10.16, 8.16], "W110": [7.35, 2.85, 0.66]}}, "gap_in_hse06_ev": 5.17, "gap_in_r2scan_ev": 4.0, "levels": [{"charges": "+2/+1", "above_valence_edge_in_hse06_ev": 2.99, "below_conduction_edge_in_hse06_ev": 2.18, "above_valence_edge_in_r2scan_ev": 2.35}, {"charges": "+1/0", "above_valence_edge_in_hse06_ev": 4.09, "below_conduction_edge_in_hse06_ev": 1.08, "above_valence_edge_in_r2scan_ev": 3.38}, {"charges": "0/−1", "above_valence_edge_in_hse06_ev": 5.05, "below_conduction_edge_in_hse06_ev": 0.13, "above_valence_edge_in_r2scan_ev": 4.15}], "vertical_levels": [{"from_charge": "+2", "to_charge": "+1", "above_valence_edge_in_hse06_ev": 4.06, "below_conduction_edge_in_hse06_ev": 1.11}, {"from_charge": "+1", "to_charge": "+2", "above_valence_edge_in_hse06_ev": 1.89, "below_conduction_edge_in_hse06_ev": 3.28}, {"from_charge": "+1", "to_charge": "0", "above_valence_edge_in_hse06_ev": 5.07, "below_conduction_edge_in_hse06_ev": 0.1}, {"from_charge": "0", "to_charge": "+1", "above_valence_edge_in_hse06_ev": 3.12, "below_conduction_edge_in_hse06_ev": 2.06}, {"from_charge": "−1", "to_charge": "0", "above_valence_edge_in_hse06_ev": 3.89, "below_conduction_edge_in_hse06_ev": 1.28}], "u_by_charge_in_hse06_ev": {"+1": 1.1, "0": 0.96}, "gained_by_the_glass_itself_in_r2scan_ev": 0.07, "states_in_hse06": [{"charge": "+2", "unpaired_electrons": 0, "lowest_of_the_charges_tried_at_fermi_levels": "below 2.99 eV", "formation_energy_in_r2scan_ev": 0.27, "correction_included_in_hse06_ev": 0.5, "bonds_of_the_added_W": "O at 1.79, O at 1.85, O at 1.87, O at 2.03, O at 2.03, O at 2.04 Å", "unpaired_electrons_tried_in_either_method": [0], "starts": {"HSE06": 1, "r²SCAN": 7}, "largest_force_ev_per_angstrom": 0.032, "relaxed_positions_of_atoms_that_moved_over_0.15_angstrom": {"Al7": [7.65, 5.99, 1.56], "Al9": [0.7, 0.94, 4.66], "Al11": [5.36, 6.44, 3.41], "Al15": [0.09, 1.94, 0.63], "Al16": [7.29, 8.6, 2.96], "O21": [10.4, 2.68, 4.96], "O34": [6.5, 4.41, 0.0], "O35": [-0.33, 4.8, 3.17], "O37": [8.23, 9.88, 3.7], "O40": [10.26, 11.39, 3.97], "O41": [4.2, 5.42, 8.92], "O46": [9.09, 2.42, 1.25], "O55": [5.92, 6.37, 1.72], "O63": [1.4, 8.48, 2.74], "O66": [7.95, 4.32, 2.05], "O68": [10.4, 8.57, 4.56], "O69": [6.95, 1.22, 0.4], "O77": [0.21, 3.78, 0.52], "O82": [8.36, 7.15, 2.78], "O83": [6.04, 8.03, 4.13], "O84": [0.51, 2.37, 2.61], "O89": [5.89, 2.83, 2.04], "Zr96": [4.66, 5.33, -0.02], "Zr104": [10.4, 9.81, 2.8]}}, {"charge": "+1", "unpaired_electrons": 1, "carriers": "on or beside the defect", "lowest_of_the_charges_tried_at_fermi_levels": "above 2.99 eV and below 4.09 eV", "formation_energy_in_r2scan_ev": 2.62, "correction_included_in_hse06_ev": 0.13, "bonds_of_the_added_W": "O at 1.80, O at 1.92, O at 1.97, O at 2.07, O at 2.08, O at 2.10 Å", "atoms_with_most_spin": [{"atom": "W110", "spin": 0.73}], "unpaired_electrons_tried_in_either_method": [1], "starts": {"HSE06": 1, "r²SCAN": 8}, "largest_force_ev_per_angstrom": 0.011, "relaxed_positions_of_atoms_that_moved_over_0.15_angstrom": {"Al7": [7.59, 5.95, 1.49], "Al9": [0.69, 0.94, 4.65], "Al15": [0.07, 1.95, 0.61], "O21": [10.4, 2.68, 4.94], "O34": [6.52, 4.54, 0.06], "O35": [-0.31, 4.8, 3.16], "O37": [8.21, 9.87, 3.69], "O40": [10.26, 11.38, 3.97], "O46": [9.18, 2.43, 1.27], "O55": [5.89, 6.45, 1.74], "O63": [1.39, 8.48, 2.75], "O68": [10.39, 8.57, 4.56], "O69": [6.9, 1.19, 0.42], "O77": [0.25, 3.79, 0.5], "O79": [10.2, 1.48, 9.87], "O82": [8.35, 7.14, 2.75], "O84": [0.56, 2.37, 2.61], "Zr96": [4.69, 5.31, -0.02], "Zr104": [10.39, 9.81, 2.8]}}, {"charge": "0", "unpaired_electrons": 2, "carriers": "on or beside the defect", "lowest_of_the_charges_tried_at_fermi_levels": "above 4.09 eV and below 5.05 eV", "formation_energy_in_r2scan_ev": 6.0, "bonds_of_the_added_W": "O at 1.88, O at 1.99, O at 2.01, O at 2.11, O at 2.13, O at 2.15 Å", "atoms_with_most_spin": [{"atom": "W110", "spin": 1.45}], "other_minima": [{"uncorrected_energy_over_this_in_hse06_ev": 0.23, "unpaired_electrons": 0}], "unpaired_electrons_tried_in_either_method": [0, 2], "starts": {"HSE06": 2, "r²SCAN": 15}, "largest_force_ev_per_angstrom": 0.024, "relaxed_positions_of_atoms_that_moved_over_0.15_angstrom": {"Al7": [7.57, 5.95, 1.45], "O21": [10.37, 2.67, 4.94], "O34": [6.5, 4.63, 0.08], "O40": [10.25, 11.36, 3.97], "O55": [5.89, 6.5, 1.75], "O68": [10.39, 8.57, 4.57], "O69": [6.93, 1.14, 0.38], "O77": [0.23, 3.78, 0.53], "O82": [8.36, 7.16, 2.74], "O84": [0.58, 2.35, 2.63], "Zr96": [4.67, 5.3, -0.03], "Zr104": [10.37, 9.79, 2.8]}}, {"charge": "−1", "unpaired_electrons": 1, "carriers": "on or beside the defect", "lowest_of_the_charges_tried_at_fermi_levels": "above 5.05 eV", "formation_energy_in_r2scan_ev": 10.15, "correction_included_in_hse06_ev": 0.09, "bonds_of_the_added_W": "O at 1.89, O at 1.97, O at 2.10, O at 2.10, O at 2.11, O at 2.30 Å", "atoms_with_most_spin": [{"atom": "W110", "spin": 0.78}], "other_minima": [{"uncorrected_energy_over_this_in_hse06_ev": -0.5, "unpaired_electrons": 1, "carriers": "some trapped elsewhere in the film"}, {"uncorrected_energy_over_this_in_hse06_ev": -0.5, "unpaired_electrons": 3, "carriers": "some trapped elsewhere in the film"}], "unpaired_electrons_tried_in_either_method": [1, 3], "starts": {"HSE06": 3, "r²SCAN": 16}, "largest_force_ev_per_angstrom": 0.044, "relaxed_positions_of_atoms_that_moved_over_0.15_angstrom": {"Al7": [7.55, 5.98, 1.42], "Al15": [0.11, 2.0, 0.34], "Al16": [7.29, 8.61, 2.97], "O34": [6.52, 4.61, 0.21], "O40": [10.19, 11.46, 3.85], "O41": [4.22, 5.4, 8.91], "O46": [9.43, 2.49, 1.16], "O55": [5.87, 6.54, 1.77], "O63": [1.39, 8.47, 2.76], "O66": [8.16, 4.53, 2.09], "O68": [10.38, 8.58, 4.56], "O69": [6.99, 1.13, 0.52], "O70": [8.19, 3.08, 9.7], "O74": [7.44, 2.28, 4.61], "O77": [0.42, 3.79, 0.49], "O79": [10.26, 1.41, 9.75], "O80": [9.69, 1.53, 7.33], "O82": [8.36, 7.2, 2.75], "O84": [0.67, 2.33, 2.88], "Zr96": [4.7, 5.29, 0.01], "Zr97": [9.37, 3.24, 3.1], "Zr100": [9.71, 6.47, 4.24], "Zr104": [10.35, 9.8, 2.8], "W110": [7.52, 2.91, 0.92]}}]}